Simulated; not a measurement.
{"material": "PbSn₀.₇₅Ti₀.₂₅O₃/SrZr₀.₂₅Sn₀.₇₅O₃ on PrScO₃(001)", "family": "junctions of perovskite oxides", "design": {"substrate": "PrScO3", "face": "001", "first": "PbSn0.75Ti0.25O3", "second": "SrZr0.25Sn0.75O3"}, "junction": "PbSn₀.₇₅Ti₀.₂₅O₃/SrZr₀.₂₅Sn₀.₇₅O₃ on PrScO₃(001)", "structure": "perovskite", "substrate": "PrScO₃", "face": "(001)", "method": {"program": "dft", "version": "0.2.0 for most permittivities and relaxations of superlattices", "settings": "PAW at 520 eV. Each layer is relaxed in r²SCAN as a strained bulk crystal. Its band edges are those of a dielectric-dependent hybrid, which is PBE0 with its share of exact exchange set once to the inverse of the layer's electronic permittivity in r²SCAN. r²SCAN adds the shifts from a finer k-mesh and from spin–orbit coupling. The potentials at the atoms of an r²SCAN superlattice line up the two layers, whose middles are held while the interfaces relax, and the barriers are the mean of its two interfaces'."}, "check_against_measurements": {"summary": "The barrier for holes was compared with five measured junctions (Schafranek et al., 2011; Treske et al., 2015; Baniecki et al., 2017; Kim et al., 2019; Hoffmann et al., 2026), which are too few for a verdict. Two of the five are photoemission values that their authors think 0.3 and 0.4 eV too small, and two more junctions were left out since laboratories disagree. Its mean error was 0.58 eV in a value, more than the measured values' mean size of 0.34 eV, and 0.43 eV in a change between two junctions, which beats predicting no change (0.73 eV) only through one of the five. Two barriers calculated as 1.1 eV were measured as 0.16 and 0.30 eV, and one calculated as −0.54 eV as 0.15 eV. HSE06, which hadn't been chosen beforehand, did better on the same five, with 0.37 eV in a value and 0.16 eV in a change. The barrier for electrons did worse than predicting no change, with a mean error of 1.2 eV on six junctions, whose values were derived from valence offsets and gaps, or from tunnelling fits that their authors call underestimates (Kim et al., 2017 and 2019; Cho et al., 2021). Alloys and the gaps are unchecked.", "properties": {"barrier for holes": {"bar": "missed, with too few cases, an error in a change of 0.43 eV, against a bar of 0.35 and 0.73 for predicting no change, and an error in a value of 0.58 eV, against a bar of 0.17", "least_change_taken_as_resolved": "0.75 eV"}}, "failed": {"barrier for electrons": "an error in a change of 0.83 eV, against a bar of 0.13 and 0.27 for predicting no change"}}, "warnings": "An alloy is one small ordered cell, the interfaces are undoped, and the atoms don't vibrate. Whether a layer could be grown, or would relax its strain, separate or take another structure, is untested. Each bulk layer keeps a centre of inversion, so a ferroelectric is calculated unpolarised. The superlattice's free planes can polarise. In five junctions with a titanate, barring their moves in the plane changed the r²SCAN line-up by up to 0.05 eV. Relaxed in the DFT code's r²SCAN, eleven alloys' lattice constants lay from 0.1% below to 0.8% above the interpolated ones, so an alloy's strains can be out by that much. Two B cations in equal amounts are in rock-salt order, whose gap may be far from a random alloy's. The layers share an AO plane at one interface and a BO₂ plane at the other, and the barriers are the mean of the two. Those planes leave no charge even where the cations' valences differ, so any electron gas is left out.", "definitions": "The barrier for electrons is the second layer's conduction edge less the first's, and that for holes is the first's valence edge less the second's. Of the four methods, the last is the result, and the only one that the check against measurements speaks of. The substrate only sets the lattice in the plane. Strain is positive under tension, against a lattice that in an alloy is interpolated linearly between calculated ones.", "barriers_from_the_first_layer_into_the_second_eV": {"r²SCAN": {"electrons": 0.36, "holes": 0.391}, "HSE06": {"electrons": 0.366, "holes": 0.688}, "dielectric-dependent hybrid": {"electrons": 0.601, "holes": 1.12}, "that hybrid with spin–orbit coupling": {"electrons": 0.859, "holes": 1.114}}, "calculated_alignment": "straddling (type I)", "layers": [{"material": "PbSn₀.₇₅Ti₀.₂₅O₃", "is_an_ordered_model_of_an_alloy": true, "strains_along_the_cell_vectors_in_the_plane_percent": [-0.04, -0.04], "principal_strains_in_the_plane_percent": [-0.04, -0.04], "strain_along_the_growth_percent": 0.27, "mean_bonds_A": {"Sn–O": 2.064, "Ti–O": 1.984}, "mean_B_O_B_angles_degrees": {"in the plane": 163.6, "across the plane": 164.1}, "electronic_permittivity_r2scan": 5.95, "share_of_exact_exchange": 0.168, "orbitals_of_the_edges_r2scan": {"valence": {"O 2s": 0.006, "O 2p": 0.705, "Sn 5p": 0.01, "Pb 6s": 0.276}, "conduction": {"O 2s": 0.189, "O 2p": 0.112, "Sn 5s": 0.071, "Ti 3d": 0.167, "Pb 6p": 0.46}}, "gap_eV": {"r²SCAN": 2.949, "HSE06": 3.606, "dielectric-dependent hybrid": 3.7, "that hybrid with spin–orbit coupling": 3.453}, "structure_before_relaxing_A": {"symbols": ["O", "O", "O", "O", "O", "O", "O", "O", "O", "O", "O", "O", "Sn", "Sn", "Sn", "Ti", "Pb", "Pb", "Pb", "Pb"], "cell": [[5.708, 0.0, 0.0], [0.0, 5.708, 0.0], [0.0, 0.0, 8.076697]], "positions": [[1.2843, 1.5697, -0.201921], [4.1383, 1.2843, 0.201921], [1.5697, 4.4237, -0.201921], [4.4237, 4.1383, 0.201921], [0.285394, 0.0, 2.019174], [2.568606, 2.854, 2.019174], [1.2843, 1.5697, 4.24027], [4.1383, 1.2843, 3.836427], [1.5697, 4.4237, 4.24027], [4.4237, 4.1383, 3.836427], [-0.285394, 0.0, 6.057523], [3.139394, 2.854, 6.057523], [0.0, 0.0, 0.0], [2.854, 2.854, 0.0], [0.0, 0.0, 4.038349], [2.854, 2.854, 4.038349], [2.854, 0.0, 2.019174], [0.0, 2.854, 2.019174], [2.854, 0.0, 6.057523], [0.0, 2.854, 6.057523]]}, "structure_after_relaxing_A": {"symbols": ["O", "O", "O", "O", "O", "O", "O", "O", "O", "O", "O", "O", "Sn", "Sn", "Sn", "Ti", "Pb", "Pb", "Pb", "Pb"], "cell": [[5.708, 0.0, 0.0], [0.0, 5.708, 0.0], [0.019482, -0.040316, 8.096507]], "positions": [[1.184325, 1.647302, 7.862792], [3.994013, 1.140045, 0.005888], [1.733469, 4.527639, 8.090619], [4.543157, 4.020382, 0.233715], [0.231779, 0.202138, 2.026286], [2.679945, 2.662062, 2.069436], [1.51798, 1.39429, 4.268333], [4.325467, 1.507628, 4.039587], [1.402015, 4.160056, 4.05692], [4.209502, 4.273394, 3.828174], [5.495703, -0.242454, 6.070221], [3.047537, 3.005622, 6.027071], [-0.0, 0.0, 0.0], [2.854, 2.854, -0.0], [0.009741, -0.020158, 4.048254], [2.863741, 2.833842, 4.048254], [2.826727, 0.034619, 2.042257], [0.041995, 2.812438, 2.115765], [2.900755, -0.074935, 6.05425], [-0.022513, 2.855246, 5.980743]]}}, {"material": "SrZr₀.₂₅Sn₀.₇₅O₃", "is_an_ordered_model_of_an_alloy": true, "strains_along_the_cell_vectors_in_the_plane_percent": [-0.64, -0.64], "principal_strains_in_the_plane_percent": [-0.64, -0.64], "strain_along_the_growth_percent": 0.48, "mean_bonds_A": {"Zr–O": 2.08, "Sn–O": 2.057}, "mean_B_O_B_angles_degrees": {"in the plane": 157.7, "across the plane": 159.3}, "electronic_permittivity_r2scan": 3.97, "share_of_exact_exchange": 0.252, "orbitals_of_the_edges_r2scan": {"valence": {"O 2p": 0.992, "Sr 4p": 0.005}, "conduction": {"O 2s": 0.233, "O 2p": 0.201, "Zr 5s": 0.027, "Zr 4d": 0.008, "Sn 5s": 0.405, "Sr 4s": 0.009, "Sr 5s": 0.114}}, "gap_eV": {"r²SCAN": 3.7, "HSE06": 4.66, "dielectric-dependent hybrid": 5.421, "that hybrid with spin–orbit coupling": 5.426}, "structure_before_relaxing_A": {"symbols": ["O", "O", "O", "O", "O", "O", "O", "O", "O", "O", "O", "O", "Zr", "Sn", "Sn", "Sn", "Sr", "Sr", "Sr", "Sr"], "cell": [[5.708, 0.0, 0.0], [0.0, 5.708, 0.0], [0.0, 0.0, 8.15656]], "positions": [[1.2843, 1.5697, -0.203905], [4.1383, 1.2843, 0.203905], [1.5697, 4.4237, -0.203905], [4.4237, 4.1383, 0.203905], [0.285412, 0.0, 2.03914], [2.568588, 2.854, 2.03914], [1.2843, 1.5697, 4.282185], [4.1383, 1.2843, 3.874374], [1.5697, 4.4237, 4.282185], [4.4237, 4.1383, 3.874374], [-0.285412, 0.0, 6.11742], [3.139412, 2.854, 6.11742], [0.0, 0.0, 0.0], [2.854, 2.854, 0.0], [0.0, 0.0, 4.07828], [2.854, 2.854, 4.07828], [2.854, 0.0, 2.03914], [0.0, 2.854, 2.03914], [2.854, 0.0, 6.11742], [0.0, 2.854, 6.11742]]}, "structure_after_relaxing_A": {"symbols": ["O", "O", "O", "O", "O", "O", "O", "O", "O", "O", "O", "O", "Zr", "Sn", "Sn", "Sn", "Sr", "Sr", "Sr", "Sr"], "cell": [[5.708, 0.0, 0.0], [0.0, 5.708, 0.0], [-0.003137, 0.019881, 8.163852]], "positions": [[1.226208, 1.667984, 7.899191], [4.056142, 1.226605, 0.265016], [1.64872, 4.501276, 7.898836], [4.478655, 4.059897, 0.26466], [0.350635, 0.070052, 2.061986], [2.471867, 2.939409, 2.050854], [1.233423, 1.629924, 4.368337], [4.08439, 1.245607, 3.789486], [1.620473, 4.482274, 4.374366], [4.471439, 4.097957, 3.795514], [5.354228, -0.050172, 6.101866], [3.232996, 2.788471, 6.112997], [0.0, -0.0, 0.0], [2.854, 2.854, 0.0], [-0.001569, 0.00994, 4.081926], [2.852431, 2.86394, 4.081926], [2.876546, -0.1484, 2.056454], [-0.036002, 2.714542, 2.059674], [2.828317, 0.16828, 6.107398], [0.032864, 3.013338, 6.104178]]}}], "superlattice": {"thicknesses_A": {"PbSn₀.₇₅Ti₀.₂₅O₃": 22.3, "SrZr₀.₂₅Sn₀.₇₅O₃": 26.5}, "atoms_held": [1, 3, 6, 8, 11, 14, 17, 20, 23, 26, 29, 31, 34, 36, 39, 42, 45, 48, 51, 53, 56, 59, 63, 66, 70, 73, 76, 79, 82, 85, 89, 92, 95, 98, 102, 105, 108, 111, 115, 118], "structure_before_relaxing_A": {"symbols": ["O", "O", "O", "O", "O", "O", "O", "O", "O", "O", "O", "O", "O", "O", "O", "O", "O", "O", "O", "O", "O", "O", "O", "O", "O", "O", "O", "O", "O", "O", "O", "O", "O", "Sn", "Sn", "Sn", "Sn", "Sn", "Sn", "Sn", "Sn", "Ti", "Ti", "Ti", "Pb", "Pb", "Pb", "Pb", "Pb", "Pb", "Pb", "Pb", "Pb", "Pb", "Pb", "O", "O", "O", "O", "O", "O", "O", "O", "O", "O", "O", "O", "O", "O", "O", "O", "O", "O", "O", "O", "O", "O", "O", "O", "O", "O", "O", "O", "O", "O", "O", "O", "O", "O", "O", "O", "O", "O", "O", "Zr", "Zr", "Zr", "Sn", "Sn", "Sn", "Sn", "Sn", "Sn", "Sn", "Sn", "Sn", "Sn", "Sr", "Sr", "Sr", "Sr", "Sr", "Sr", "Sr", "Sr", "Sr", "Sr", "Sr", "Sr", "Sr"], "cell": [[5.708, 0.0, 0.0], [0.0, 5.708, 0.0], [0.04338, -0.046256, 48.797913]], "positions": [[1.208223, 1.641362, 48.564198], [1.184325, 1.647302, 7.862792], [1.203807, 1.606986, 15.959299], [4.013495, 1.099729, 8.102395], [4.032977, 1.059413, 16.198902], [1.757367, 4.521699, 48.792025], [1.733469, 4.527639, 8.090619], [1.752951, 4.487323, 16.187126], [4.562639, 3.980066, 8.330222], [4.582121, 3.93975, 16.426729], [0.231779, 0.202138, 2.026286], [0.251261, 0.161822, 10.122793], [0.270743, 0.121506, 18.2193], [2.679945, 2.662062, 2.069436], [2.699427, 2.621746, 10.165943], [2.718909, 2.58143, 18.26245], [1.51798, 1.39429, 4.268333], [1.537462, 1.353974, 12.36484], [1.556944, 1.313658, 20.461347], [4.325467, 1.507628, 4.039587], [4.344949, 1.467312, 12.136094], [4.364431, 1.426996, 20.232601], [1.402015, 4.160056, 4.05692], [1.421497, 4.11974, 12.153427], [1.440979, 4.079424, 20.249934], [4.209502, 4.273394, 3.828174], [4.228984, 4.233078, 11.924681], [4.248466, 4.192762, 20.021188], [5.495703, 5.465546, 6.070221], [5.515185, 5.42523, 14.166728], [3.047537, 3.005622, 6.027071], [3.067019, 2.965306, 14.123578], [3.086501, 2.92499, 22.220085], [0.0, 0.0, -0.0], [0.019482, 5.667684, 8.096507], [0.038964, 5.627368, 16.193014], [2.873482, 2.813684, 8.096507], [2.892964, 2.773368, 16.193014], [0.009741, 5.687842, 4.048254], [0.029223, 5.647526, 12.144761], [0.048705, 5.60721, 20.241268], [2.863741, 2.833842, 4.048254], [2.883223, 2.793526, 12.144761], [2.902705, 2.75321, 20.241268], [2.826727, 0.034619, 2.042257], [2.846209, -0.005697, 10.138764], [2.865691, 5.661987, 18.235271], [0.041995, 2.812438, 2.115765], [0.061477, 2.772122, 10.212272], [0.080959, 2.731806, 18.308779], [2.900755, 5.633065, 6.05425], [2.920237, 5.592749, 14.150757], [5.685487, 2.855246, 5.980743], [5.704969, 2.81493, 14.07725], [5.724451, 2.774614, 22.173757], [1.282136, 1.542204, 24.041696], [1.278999, 1.562085, 32.205548], [1.275862, 1.581966, 40.3694], [4.108933, 1.120706, 24.571373], [4.105796, 1.140587, 32.735225], [4.102659, 1.160468, 40.899077], [4.056142, 1.226605, 0.265016], [1.704648, 4.375496, 24.041341], [1.701511, 4.395377, 32.205193], [1.698374, 4.415258, 40.369045], [4.531446, 3.953998, 24.571017], [4.528309, 3.97388, 32.734869], [4.525172, 3.99376, 40.898721], [4.478655, 4.059897, 0.26466], [0.403426, 5.672154, 26.368343], [0.400289, -0.015965, 34.532195], [0.397152, 0.003916, 42.696047], [2.524658, 2.833511, 26.357211], [2.521521, 2.853392, 34.521063], [2.518384, 2.873273, 42.684915], [1.286214, 1.524025, 28.674694], [1.283077, 1.543906, 36.838546], [1.27994, 1.563788, 45.002398], [4.137181, 1.139708, 28.095843], [4.134044, 1.159589, 36.259695], [4.130907, 1.17947, 44.423547], [1.673264, 4.376376, 28.680723], [1.670127, 4.396257, 36.844575], [1.66699, 4.416138, 45.008427], [4.52423, 3.992058, 28.101871], [4.521093, 4.011939, 36.265723], [4.517956, 4.031821, 44.429575], [5.410156, 5.532049, 22.244371], [5.407019, 5.55193, 30.408223], [5.403882, 5.57181, 38.572075], [5.400745, 5.591692, 46.735927], [3.285787, 2.682572, 30.419354], [3.28265, 2.702453, 38.583206], [3.279513, 2.722334, 46.747058], [0.052791, 5.602102, 24.306357], [0.049654, 5.621983, 32.470209], [0.046517, 5.641864, 40.634061], [2.906791, 2.748101, 24.306357], [2.903654, 2.767982, 32.470209], [2.900517, 2.787863, 40.634061], [2.854, 2.854, 0.0], [0.051222, 5.612042, 28.388283], [0.048085, 5.631923, 36.552135], [0.044948, 5.651804, 44.715987], [2.905222, 2.758042, 28.388283], [2.902085, 2.777922, 36.552135], [2.898948, 2.797803, 44.715987], [2.929337, 5.453702, 26.362811], [2.9262, 5.473583, 34.526663], [2.923063, 5.493464, 42.690515], [5.724789, 2.608643, 26.366031], [5.721652, 2.628524, 34.529883], [5.718515, 2.648405, 42.693735], [2.884245, 0.042501, 22.249903], [2.881108, 0.062382, 30.413755], [2.877971, 0.082263, 38.577607], [2.874834, 0.102144, 46.741459], [0.085655, 2.907439, 30.410535], [0.082518, 2.92732, 38.574387], [0.079381, 2.947201, 46.738239]]}, "structure_after_relaxing_A": {"symbols": ["O", "O", "O", "O", "O", "O", "O", "O", "O", "O", "O", "O", "O", "O", "O", "O", "O", "O", "O", "O", "O", "O", "O", "O", "O", "O", "O", "O", "O", "O", "O", "O", "O", "Sn", "Sn", "Sn", "Sn", "Sn", "Sn", "Sn", "Sn", "Ti", "Ti", "Ti", "Pb", "Pb", "Pb", "Pb", "Pb", "Pb", "Pb", "Pb", "Pb", "Pb", "Pb", "O", "O", "O", "O", "O", "O", "O", "O", "O", "O", "O", "O", "O", "O", "O", "O", "O", "O", "O", "O", "O", "O", "O", "O", "O", "O", "O", "O", "O", "O", "O", "O", "O", "O", "O", "O", "O", "O", "O", "Zr", "Zr", "Zr", "Sn", "Sn", "Sn", "Sn", "Sn", "Sn", "Sn", "Sn", "Sn", "Sn", "Sr", "Sr", "Sr", "Sr", "Sr", "Sr", "Sr", "Sr", "Sr", "Sr", "Sr", "Sr", "Sr"], "cell": [[5.708, 0.0, 0.0], [0.0, 5.708, 0.0], [0.04338, -0.046256, 48.797913]], "positions": [[1.302003, 1.533657, 48.499131], [1.184325, 1.647302, 7.862792], [1.184655, 1.622913, 15.997291], [4.013495, 1.099729, 8.102395], [4.029496, 1.057157, 16.225722], [1.641761, 4.386934, 48.472042], [1.733469, 4.527639, 8.090619], [1.756884, 4.495649, 16.149946], [4.562639, 3.980066, 8.330222], [4.598816, 3.926741, 16.412018], [0.279945, -0.156501, 2.006447], [0.251261, 0.161822, 10.122793], [0.279369, 0.100434, 18.22625], [2.660942, 2.713377, 2.065], [2.699427, 2.621746, 10.165943], [2.639448, 2.600297, 18.254469], [1.478809, 1.402193, 4.217734], [1.537462, 1.353974, 12.36484], [1.462576, 1.356676, 20.509241], [4.216418, 1.326813, 3.91479], [4.344949, 1.467312, 12.136094], [4.244947, 1.338684, 20.134332], [1.487147, 4.190563, 4.170176], [1.421497, 4.11974, 12.153427], [1.491669, 4.147282, 20.389175], [4.327295, 4.114531, 3.852498], [4.228984, 4.233078, 11.924681], [4.251199, 4.162704, 20.062255], [5.476711, 5.475614, 6.061539], [5.515185, 5.42523, 14.166728], [3.106191, 2.792278, 6.020967], [3.067019, 2.965306, 14.123578], [3.112602, 2.76932, 22.204316], [0.00468, -0.001683, -0.033898], [0.019482, 5.667684, 8.096507], [0.040193, 5.616855, 16.193929], [2.873482, 2.813684, 8.096507], [2.900489, 2.786753, 16.19793], [0.021421, 5.685154, 4.031537], [0.029223, 5.647526, 12.144761], [0.033039, 5.592874, 20.250396], [2.805835, 2.883922, 4.030083], [2.883223, 2.793526, 12.144761], [2.977185, 2.784747, 20.292572], [2.881779, 0.183354, 2.094297], [2.846209, -0.005697, 10.138764], [2.887286, 5.71542, 18.243762], [-0.093255, 2.958124, 2.051015], [0.061477, 2.772122, 10.212272], [0.17746, 2.681111, 18.273412], [2.890645, 5.864574, 6.035347], [2.920237, 5.592749, 14.150757], [5.617737, 2.918711, 5.998406], [5.704969, 2.81493, 14.07725], [5.90522, 2.692402, 22.172515], [1.293841, 1.538019, 24.044981], [1.278999, 1.562085, 32.205548], [1.275048, 1.582715, 40.370304], [4.111434, 1.120754, 24.525761], [4.105796, 1.140587, 32.735225], [4.100865, 1.159036, 40.897814], [4.062475, 1.18615, 0.196148], [1.73825, 4.399156, 24.094877], [1.701511, 4.395377, 32.205193], [1.699028, 4.415977, 40.370457], [4.509337, 3.970535, 24.617653], [4.528309, 3.97388, 32.734869], [4.526158, 3.992129, 40.89795], [4.515561, 4.024133, 0.184927], [0.397703, 5.687635, 26.366946], [0.400289, -0.015965, 34.532195], [0.391465, 0.003029, 42.696609], [2.527052, 2.800976, 26.359769], [2.521521, 2.853392, 34.521063], [2.522195, 2.870762, 42.684338], [1.285922, 1.520961, 28.681666], [1.283077, 1.543906, 36.838546], [1.275486, 1.563695, 44.994782], [4.137502, 1.133414, 28.102396], [4.134044, 1.159589, 36.259695], [4.130144, 1.177838, 44.430955], [1.677424, 4.375672, 28.669419], [1.670127, 4.396257, 36.844575], [1.665494, 4.41635, 44.996289], [4.528823, 3.985534, 28.097828], [4.521093, 4.011939, 36.265723], [4.51698, 4.032165, 44.438034], [5.447167, 5.591396, 22.254284], [5.407949, 5.545282, 30.408511], [5.403882, 5.57181, 38.572075], [5.382262, 5.584905, 46.743849], [3.286076, 2.684347, 30.419352], [3.28265, 2.702453, 38.583206], [3.262687, 2.720411, 46.746564], [0.053454, 5.562748, 24.309846], [0.049654, 5.621983, 32.470209], [0.045647, 5.64208, 40.635048], [2.91596, 2.7451, 24.30943], [2.903654, 2.767982, 32.470209], [2.900812, 2.787831, 40.633316], [2.84468, 2.861569, -0.018729], [0.051772, 5.608259, 28.38938], [0.048085, 5.631923, 36.552135], [0.045787, 5.651118, 44.719762], [2.907214, 2.753349, 28.388428], [2.902085, 2.777922, 36.552135], [2.894722, 2.796344, 44.714463], [2.9305, 5.454674, 26.356744], [2.9262, 5.473583, 34.526663], [2.921008, 5.494168, 42.692143], [5.729144, 2.592971, 26.36814], [5.721652, 2.628524, 34.529883], [5.718759, 2.649546, 42.696936], [2.898221, -0.045763, 22.197687], [2.881199, 0.060395, 30.412588], [2.877971, 0.082263, 38.577607], [2.867483, 0.095485, 46.744289], [0.085542, 2.906242, 30.411648], [0.082518, 2.92732, 38.574387], [0.072057, 2.941932, 46.745773]]}}, "run_times": ["r²SCAN relaxation of a strained layer in the DFT code, 4 runs (20 atoms): 64 to 87 s each on 16 vCPUs (AMD EPYC, Intel Xeon).", "r²SCAN bands and permittivity of a strained layer in the DFT code, 2 runs (20 atoms): 116 to 208 s each on 16 vCPUs (AMD EPYC).", "r²SCAN, HSE06, dielectric-dependent hybrid and spin–orbit levels of a strained layer in the DFT code, 2 runs (20 atoms): 218 to 284 s each on 16 vCPUs (AMD EPYC, Intel Xeon).", "r²SCAN relaxation of the superlattice (120 atoms): 484 s on 16 vCPUs (AMD EPYC)."]}